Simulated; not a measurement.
{"formula": "La5Fe3Ga2", "space_group": "I2_13", "property": "magnetic ground state among collinear orders", "method": {"name": "r²SCAN", "program": "dft", "known_error": "On metals of V to Ni other than oxides and halides in our tests, it told rightly whether a magnet has a net moment or is an antiferromagnet in 82 of 96, made strong magnets' net moments 14% too large on average, and gave moments to 13 of 22 that have no magnetic order. Its competing phases and elements may have used any of our builds. Put on one zero, their energies agreed within 0.13 meV per atom in nine of ten, but about one magnetic run in fifty ended in another state."}, "notes": ["The moments are spins alone, and a site's is that within a sphere whose radius is about 0.4 of its atom's shortest bond.", "A label such as La1 counts that element's sites, in the structure's order.", "r²SCAN puts the magnetic metals Cr, Fe and Co too low in energy beside many of their compounds, so one that has been made can seem unstable, most of all where that element is among its competing phases.", "Plain r²SCAN's moments in the antiferromagnetic metals that we tested were about right where the measured ones are large, but 1 to 2 μB too high where those are about 2 μB or less. Plain r²SCAN also gives moments, small or large, to many metals that have no magnetic order."], "caution": "Some of these results are doubtful; see the notes after them.", "structure": {"cell": {"a": 9.911}, "sites": [["La", "8a", 0.1052, 0.1052, 0.1052], ["La", "12b", 0.4406, 0, 0.25], ["Fe", "12b", 0.8578, 0, 0.25], ["Ga", "8a", 0.2939, 0.2939, 0.2939]], "relaxed_in": "r²SCAN", "starting_structure": "a guess, made by putting other elements into a known structure and scaling its cell"}, "values": {"magnetic_order": "antiferromagnetic", "kind_of_order_is_decided_in_this_method": true, "net_moment_μB_per_formula_unit": 0.0, "site_moments_μB": {"La1": [0.29, -0.29, 0.11, -0.11], "La2": {"from": -0.2, "to": 0.2}, "Fe": [2.36, -2.36, 2.28, -2.28, 2.24, -2.24]}, "list_of_orders": [{"order": "the ground state's order (spins opposed in 2/3 of the Fe–Fe pairs at 4.47 Å, 1/3 at 4.86 Å and 1/3 at 5.41 Å)", "energy_meV_per_magnetic_atom": -57}, {"order": "spins opposed in half of the Fe–Fe pairs at 4.47 Å, half at 4.86 Å and none at 5.41 Å", "energy_meV_per_magnetic_atom": -50}, {"order": "spins opposed in 2/3 of the Fe–Fe pairs at 4.47 Å, 2/3 at 4.86 Å and none at 5.41 Å", "energy_meV_per_magnetic_atom": -46}, {"order": "spins opposed in 2/3 of the Fe–Fe pairs at 4.47 Å, 2/3 at 4.86 Å and 1/3 at 5.41 Å", "energy_meV_per_magnetic_atom": -39}, {"order": "parallel spins", "energy_meV_per_magnetic_atom": 0}]}, "ground_state": {"method": "r²SCAN", "program": "dft", "energy_above_hull_meV_per_atom": 236}, "notes_on_the_results": {"notes": ["By their coarse meshes of k-points, the list's energies can be several meV off.", "Spins are opposed in 2/3 of the Fe–Fe pairs at 4.46 Å and in 1/3 at 4.82 Å.", "This is the lowest state found from 13 collinear starts. The list's distances and energies, per Fe, are from rougher runs with fewer k-points, on the structure relaxed from parallel spins. With the two compared states relaxed and with the full k-points, this state lies 69 meV per Fe below parallel spins. The list leaves out further states, from −23 up.", "By our own fit to the orders' energies, the Fe–Fe pairs at 4.47 Å favour opposed spins, yet this order has 1/3 of them parallel. So a non-collinear order, which this search leaves out, is likely to be lower.", "In its magnetic order, a distortion strains the crystal by up to 0.8% and shifts atoms by up to 0.04 Å, which is averaged out in the structure that is given."]}}